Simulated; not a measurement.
{"formula": "BaGaBi3", "space_group": "Pmn2_1", "property": "Bader charges", "method": {"name": "r²SCAN+rVV10, with Bader's analysis of the density", "program": "our DFT code", "known_error": "In our tests on over 100 crystals, our DFT code's and VASP's mean charges of an element differed by 0.01 e in the median, and by about 0.3 e at most, in perchlorates, where our DFT code's match a calculation with all the electrons."}, "notes": ["A Bader charge is not an oxidation state: in a salt it's usually smaller, and in an alloy it also counts how the atoms share the space.", "Our own script averages the atoms' charges, and gives any maximum of the density on a bond between two like atoms of a non-metal or metalloid to those atoms.", "Electrons between the atoms, as in an electride, count as an atom's unless the density has a maximum there.", "The values leave out spin–orbit coupling."], "structure": {"cell": {"a": 6.943, "b": 7.071, "c": 6.796}, "sites": [["Ba", "2a", 0, 0.2178, 0], ["Ga", "2a", 0, 0.6074, 0.3289], ["Bi", "2a", 0, 0.8873, 0.6178], ["Bi", "4b", 0.2489, 0.3043, 0.4875]], "relaxed_in": "r²SCAN+rVV10", "starting_structure": "a calculated one from the Alexandria database"}, "values": {"mean_charges_e": {"Ba": 1.27, "Ga": -0.06, "Bi": -0.4}, "mean_basin_volumes_Å3": {"Ba": 29.6, "Ga": 22.8, "Bi": 38.2}}, "ground_state": {"method": "r²SCAN+rVV10", "program": "our DFT code", "energy_above_hull_meV_per_atom": 144, "magnetic_order": "none"}, "run_times": {"this_property": ["Our DFT code, r²SCAN+rVV10 single point with Bader charges (10 atoms, 250 k-points): 21 s on 16 vCPUs (AMD EPYC)."]}}